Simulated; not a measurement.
{"formula": "Li3FeHP2O8", "space_group": "P-1", "property": "orbital make-up of the electronic states", "method": {"name": "r²SCAN+U (U = 2.5 eV on Fe), with Löwdin's projections of the states", "program": "our DFT code", "known_error": "In our tests on eleven compounds of Cr to Ni, VASP's U, which acts on other orbitals than our DFT code's, gave the d states 1 to 9 points more of the valence edge, in one made the lowest empty state another band's, and moved the d states' centre up by up to 0.4 eV and the anion's p down by up to 0.6 in the five where those were compared, while another choice of orbitals often changes a share by 10 to 60% of itself."}, "notes": ["Our DFT code projects the states on free atoms' orbitals, made orthogonal by Löwdin's method, and our own script averages over energy, so counts and shares are approximate.", "A shell's centre is the mean energy of the middle 80% of its filled states, over all its element's atoms, and its marks are the means around their 10% and 90% points. Its count includes its share of the bonds, so a formally empty shell has one too.", "Energies are from the valence-band top, and states are counted down to −12 eV. A shell may have gaps between its marks, so its centre is a mean and needn't be a level. Weight in a distant band can pull a mark far out, and the centre too.", "The U lowers the filled states of the shell that it acts on and raises the empty ones, so these figures depend on its size.", "The shares of the highest filled and the lowest empty state are means over any states that are degenerate with them. Those within 0.3 eV can differ, since a flatter band nearby can outweigh that state.", "The rest of the states lies in shells that aren't named, such as most elements' outer s, or in no orbital, as between the atoms. Most metals' empty p shells aren't projected on, so their neighbours' counts and shares take in part of that weight.", "The remaining notes are on the crystal's structure and ground state.", "In our tests on oxides, the gap in r²SCAN with a U missed measured ones by 0.5 eV on average, and was about as often too wide as too narrow.", "r²SCAN+U can choose the wrong magnetic order, or give one to a crystal that really has none."], "caution": "Some of these results are doubtful; see the notes after them.", "values": {"filled_shells": {"Fe 3d": {"electrons_per_atom": 6.2, "centre_eV": -3.15, "lower_mark_eV": -6.1, "upper_mark_eV": -0.2}, "H 1s": {"electrons_per_atom": 0.4, "centre_eV": -9.38, "lower_mark_eV": -10.4, "upper_mark_eV": -6.3}, "P 3p": {"electrons_per_atom": 1.1, "centre_eV": -6.86, "lower_mark_eV": -8.2, "upper_mark_eV": -4.4}, "O 2p": {"electrons_per_atom": 5.1, "centre_eV": -4.63, "lower_mark_eV": -8.1, "upper_mark_eV": -2.3}}, "shares_within_0.3_eV_of_the_valence_band_top_percent": {"Fe 3d": 93, "O 2p": 6, "the rest": 1}, "shares_within_0.3_eV_of_the_conduction_band_bottom_percent": {"Fe 3d": 94, "O 2p": 3, "P 3p": 1, "the rest": 2}, "shares_of_the_highest_filled_state_percent": {"Fe 3d": 92, "O 2p": 7, "the rest": 1}, "shares_of_the_lowest_empty_state_percent": {"Fe 3d": 94, "O 2p": 2, "the rest": 3}}, "structure": {"cell": {"a": 4.963, "b": 5.016, "c": 6.173, "alpha": 88.82, "beta": 89.61, "gamma": 67.66}, "sites": [["Li", "1a", 0, 0, 0], ["Li", "2i", 0.379, 0.2225, 0.7452], ["Fe", "1b", 0, 0, 0.5], ["H", "1c", 0, 0.5, 0], ["P", "2i", 0.3582, 0.3598, 0.2531], ["O", "2i", 0.216, 0.2953, 0.0433], ["O", "2i", 0.2391, 0.2484, 0.4492], ["O", "2i", 0.2742, 0.6876, 0.2608], ["O", "2i", 0.3123, 0.8094, 0.7637]], "relaxed_in": "r²SCAN+U (U = 2.5 eV on Fe)", "starting_structure": "a calculated one from the Materials Project"}, "ground_state": {"method": "r²SCAN+U", "program": "our DFT code", "energy_above_hull_meV_per_atom": 30, "magnetic_order": "antiferromagnetic"}, "notes_on_the_results": {"notes": ["What a shell has below the lowest energy that is counted, as in the 2s bands of N, O and F, is left out, so its count can be short. That limit may run through a band here, so the marks and centres of H 1s may depend on it.", "The remaining notes are on the crystal's structure and ground state.", "The electrons with a U may settle in several states, and this is the lowest that a search found in this cell."]}, "run_times": {"this_property": ["Our DFT code, r²SCAN+U single point with density of states (30 atoms, 96 k-points, 768-point k-mesh for the density of states, spin-polarised): 4.8 min on 16 vCPUs (Intel Xeon)."]}}